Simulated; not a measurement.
{"material": "amorphous SiO₂/largely crystalline HfO₂ with an oxide layer of 75% Ta and 25% Cs", "family": "dipole layers between amorphous silica and largely crystalline hafnia", "design": {"dopant": "Ta", "codopant": "Cs", "share": 25}, "added_cations_1e14_per_cm2": {"Cs": 1.81, "Ta": 5.44}, "method": "Learned potentials made this structure. NEP89 quenched the two films, and PET-MAD relaxed them, and then, with every mass set to 25 u, melted the middle of the stack at 5000 K, held it at 3200 K for 4.5 ps, cooled it to 1400 K in 9 ps and then to 100 K, and relaxed it. r²SCAN at 500 eV (PAW, Γ point, dipole correction) then relaxed it for up to 12 steps, towards 0.12 eV/Å. Atoms tagged 0 stayed where the potentials put them, and those tagged 2 moved as one body. The undoped stacks' and crystalline oxides' values were calculated beforehand in the DFT code, with the same PAW files. A threshold shift is the vacuum step of a blank, which is the same stack with a layer of HfO₂, less this stack's.", "check_against_measurements": "This method missed its check: for six elements, differences between mean shifts were 0.32 V off, where 0.25 was allowed and predicting no change gives 0.44. That supports a large change's direction, and not its size. The other quantities are unchecked. No measured shift was compared for Cs.", "limits": "There is no silicon channel, gate metal or fixed charge, and the layer was put at the interface by hand. The potentials have no explicit long-range electrostatics. PET-MAD's energies favour large dipoles more than r²SCAN's do, so it probably exaggerates differences between layers. The slab's free faces can set its gap. The melt's height is fixed by an assumed volume for each oxide, which the added thickness mostly repeats.", "note": "This is one small glass. Its step scatters from glass to glass by 0.6 to 1.2 V, depending on the layer, so only the mean of many is a prediction. A state's shares are as the DFT code divides it among the atoms, and another division would give other shares.", "zero_of_the_shifts": "The blank only adds HfO₂ to HfO₂, which should shift nothing, yet its vacuum step lies 0.26 ± 0.05 V from that of the stack with no layer, for an unknown cause. So the zero of these shifts is unsure by about that much, and those from the blank were mostly more negative than the measured ones.", "threshold_shift_of_all_cells_V": {"mean": -0.837, "standard_error": 0.093, "cells": 128, "mean_from_the_stack_with_no_layer": -0.572}, "r2SCAN": {"vacuum_step_hafnia_less_silica_eV": -0.851, "slab_gap_eV": 3.921, "highest_filled_state_shares": {"O": 0.95, "Si": 0.0, "Hf": 0.05, "Ta": 0.0, "Cs": 0.0}, "lowest_empty_state_shares": {"O": 0.35, "Si": 0.01, "Hf": 0.06, "Ta": 0.58, "Cs": 0.0}, "threshold_shift_V": -0.757, "largest_force_left_eV_per_angstrom": 0.059, "dopants": {"Cs": {"effective_coordination_number": 7.18, "oxygen_bond_angstrom": 3.287, "share_of_its_oxygens_on_Si": 0.59, "share_of_its_oxygens_on_Hf": 0.35}, "Ta": {"effective_coordination_number": 5.36, "oxygen_bond_angstrom": 1.967, "share_of_its_oxygens_on_Si": 0.36, "share_of_its_oxygens_on_Hf": 0.57}}, "Si_O_Si_bridges": 43, "oxygens_on_one_Si": 10, "O_O_bonds": 0}, "structure_from_the_learned_potentials": {"cell_angstrom": [10.5, 10.5, 30.0], "elements": "O O O Si O Si O Si O O O Si Si O Si O Si O O Si O O O Si Si O O O Si Si O Si O Si O Si O Si O Si O O Si O Si O O O O Si O O O O O O O O O O Si O Si O Si O O O O O Si O Hf Hf O Hf O O O O O O Hf O Hf Hf O Hf O Hf O O O O O Hf Hf Hf O O Hf O Hf O O O O Hf Hf O O O Hf O O O Hf O O Hf O O O Hf O O O O O O Hf O Hf O O O Hf O O Hf O O Hf O O O O Ta O O Cs Ta O Cs O Ta O O O O O O Ta O Ta O O Ta", "tags": "111010011010001111101001000000111001010101100100101101010011110010001110222112122122121111221112111212121121212122121122212221212111212212121221111111111111111111111111", "positions_angstrom": [[2.513, 5.679, 9.953], [4.002, 3.79, 11.071], [4.534, 0.205, 9.853], [3.048, 6.274, 8.545], [8.182, 7.258, 10.917], [3.704, 4.766, 6.08], [3.866, 1.414, 7.591], [4.681, 2.595, 11.959], [8.762, 2.522, 15.515], [5.513, 8.206, 5.466], [6.835, 5.078, 12.103], [8.765, 9.824, 6.398], [5.03, 0.634, 8.407], [2.208, 0.648, 5.642], [3.512, 10.449, 11.088], [3.582, 1.36, 11.989], [5.668, 7.4, 9.037], [7.693, 10.098, 11.409], [8.219, 1.773, 10.039], [8.962, 6.721, 6.589], [3.808, 6.378, 12.034], [8.94, 5.704, 7.869], [10.147, 10.12, 5.554], [3.101, 5.114, 11.356], [7.987, 1.631, 8.385], [7.657, 6.452, 5.619], [0.04, 3.918, 9.026], [5.44, 9.821, 7.516], [5.764, 9.775, 5.909], [8.961, 4.293, 8.666], [0.656, 8.653, 14.855], [7.17, 8.592, 11.085], [1.93, 1.966, 9.081], [3.611, 1.467, 5.99], [2.461, 5.691, 5.477], [6.148, 4.724, 13.514], [8.666, 0.412, 7.588], [8.277, 1.318, 14.407], [1.766, 6.825, 7.724], [1.333, 0.367, 8.992], [6.324, 6.992, 7.663], [8.198, 4.654, 10.033], [0.5, 3.9, 12.642], [6.371, 1.542, 8.458], [6.106, 6.777, 6.057], [8.095, 1.76, 12.852], [8.414, 3.063, 7.736], [5.112, 5.533, 5.654], [0.351, 3.166, 14.073], [1.471, 6.856, 6.115], [6.383, 8.697, 9.671], [10.4, 0.997, 9.504], [4.819, 0.511, 5.314], [3.809, 9.19, 12.018], [8.879, 8.308, 6.994], [5.97, 6.132, 9.989], [3.632, 4.993, 7.701], [3.628, 3.132, 5.668], [2.089, 10.13, 10.251], [10.052, 7.947, 17.181], [7.51, 1.245, 11.402], [6.216, 8.032, 12.211], [1.202, 9.896, 6.06], [1.726, 8.403, 5.58], [7.343, 5.805, 10.789], [1.096, 9.805, 7.664], [4.09, 7.516, 8.744], [7.354, 10.024, 5.581], [7.002, 0.843, 15.326], [0.396, 2.886, 11.366], [0.534, 2.539, 9.78], [10.402, 6.494, 5.847], [4.252, 9.28, 24.252], [9.509, 9.275, 24.265], [5.399, 0.527, 24.686], [2.777, 9.441, 20.465], [1.88, 4.027, 21.097], [0.473, 2.275, 22.868], [5.674, 8.914, 14.46], [5.725, 5.779, 22.868], [5.395, 4.03, 24.682], [5.107, 3.412, 13.335], [4.248, 5.777, 24.252], [8.255, 2.276, 22.682], [5.933, 7.509, 19.363], [1.59, 0.527, 23.15], [4.093, 3.538, 19.618], [2.42, 8.895, 15.982], [9.55, 4.038, 20.698], [5.913, 4.137, 19.182], [0.476, 9.277, 22.869], [8.25, 5.779, 22.681], [4.088, 0.781, 20.203], [7.035, 7.427, 21.055], [4.2, 9.762, 16.487], [1.585, 7.526, 23.146], [5.874, 0.226, 19.565], [2.699, 2.288, 20.412], [7.351, 9.118, 19.168], [2.959, 0.532, 24.625], [0.396, 0.586, 18.508], [0.152, 7.522, 24.68], [2.837, 5.659, 20.434], [5.395, 7.528, 24.683], [4.695, 5.963, 19.694], [1.704, 0.564, 21.097], [8.213, 0.528, 24.643], [8.173, 7.082, 17.2], [4.25, 2.277, 24.254], [1.606, 2.086, 18.765], [2.998, 5.774, 22.663], [9.628, 7.56, 20.661], [1.586, 4.025, 23.147], [3.004, 9.288, 22.665], [6.49, 3.478, 17.249], [5.73, 9.28, 22.873], [8.5, 2.404, 20.482], [8.561, 5.918, 15.744], [2.956, 4.028, 24.621], [9.507, 2.273, 24.264], [0.47, 5.774, 22.864], [8.031, 8.798, 15.974], [8.21, 7.528, 24.638], [6.84, 4.028, 23.164], [0.152, 4.024, 24.682], [7.009, 4.135, 20.896], [3.003, 2.275, 22.664], [6.707, 2.156, 19.335], [2.956, 7.529, 24.615], [1.74, 5.43, 18.792], [8.648, 9.242, 20.68], [6.303, 0.494, 17.585], [9.504, 5.773, 24.263], [1.072, 10.44, 16.571], [8.209, 4.027, 24.638], [8.259, 9.285, 22.682], [8.656, 5.797, 20.478], [0.156, 0.524, 24.685], [2.194, 7.505, 20.939], [6.845, 0.528, 23.167], [8.966, 2.581, 18.432], [5.729, 2.278, 22.874], [6.84, 7.528, 23.164], [7.44, 4.214, 14.341], [3.205, 8.029, 14.387], [7.125, 0.413, 21.101], [9.382, 0.154, 14.375], [0.666, 6.196, 17.489], [1.857, 4.749, 12.355], [9.566, 0.518, 20.15], [2.874, 2.908, 15.962], [6.059, 9.498, 16.12], [7.168, 5.898, 18.805], [0.692, 7.866, 12.036], [5.397, 6.039, 14.081], [7.616, 1.972, 17.267], [1.528, 9.534, 18.978], [6.133, 7.846, 17.268], [6.016, 1.88, 11.383], [4.625, 8.954, 19.678], [2.155, 7.301, 17.018], [9.788, 5.008, 13.018], [9.306, 4.397, 14.812], [9.542, 5.982, 18.51], [9.88, 9.561, 15.87], [9.2, 0.366, 17.259], [0.35, 4.955, 16.106], [4.616, 7.685, 13.207]]}, "structure_after_r2SCAN": {"cell_angstrom": [10.5, 10.5, 30.0], "elements": "O O O Si O Si O Si O O O Si Si O Si O Si O O Si O O O Si Si O O O Si Si O Si O Si O Si O Si O Si O O Si O Si O O O O Si O O O O O O O O O O Si O Si O Si O O O O O Si O Hf Hf O Hf O O O O O O Hf O Hf Hf O Hf O Hf O O O O O Hf Hf Hf O O Hf O Hf O O O O Hf Hf O O O Hf O O O Hf O O Hf O O O Hf O O O O O O Hf O Hf O O O Hf O O Hf O O Hf O O O O Ta O O Cs Ta O Cs O Ta O O O O O O Ta O Ta O O Ta", "tags": "111010011010001111101001000000111001010101100100101101010011110010001110222112122122121111221112111212121121212122121122212221212111212212121221111111111111111111111111", "positions_angstrom": [[2.532, 5.64, 9.944], [4.031, 3.694, 11.008], [4.538, 0.184, 9.845], [3.048, 6.274, 8.545], [8.183, 7.19, 10.899], [3.704, 4.766, 6.08], [3.866, 1.414, 7.591], [4.698, 2.521, 11.941], [8.83, 2.251, 15.472], [5.513, 8.206, 5.466], [6.836, 5.02, 12.103], [8.765, 9.824, 6.398], [5.03, 0.634, 8.407], [2.208, 0.648, 5.642], [3.523, 10.386, 11.077], [3.603, 1.283, 11.998], [5.664, 7.367, 9.042], [7.726, 10.024, 11.378], [8.225, 1.736, 10.039], [8.962, 6.721, 6.589], [3.853, 6.255, 12.025], [8.94, 5.704, 7.869], [10.147, 10.12, 5.554], [3.128, 5.015, 11.325], [7.987, 1.631, 8.385], [7.657, 6.452, 5.619], [0.04, 3.918, 9.026], [5.44, 9.821, 7.516], [5.764, 9.775, 5.909], [8.961, 4.293, 8.666], [0.603, 8.223, 14.86], [7.185, 8.528, 11.077], [1.924, 1.944, 9.016], [3.611, 1.467, 5.99], [2.461, 5.691, 5.477], [6.165, 4.632, 13.517], [8.666, 0.412, 7.588], [8.328, 1.05, 14.387], [1.766, 6.825, 7.724], [1.336, 0.348, 8.985], [6.324, 6.992, 7.663], [8.187, 4.612, 10.028], [0.546, 3.756, 12.609], [6.371, 1.542, 8.458], [6.106, 6.777, 6.057], [8.15, 1.595, 12.864], [8.414, 3.063, 7.736], [5.112, 5.533, 5.654], [0.397, 2.928, 13.981], [1.471, 6.856, 6.115], [6.385, 8.655, 9.674], [10.399, 0.969, 9.476], [4.819, 0.511, 5.314], [3.826, 9.1, 11.965], [8.879, 8.308, 6.994], [5.961, 6.084, 9.975], [3.632, 4.993, 7.701], [3.628, 3.132, 5.668], [2.095, 10.113, 10.238], [10.062, 7.621, 17.209], [7.542, 1.165, 11.399], [6.235, 7.962, 12.2], [1.202, 9.896, 6.06], [1.726, 8.403, 5.58], [7.329, 5.751, 10.79], [1.096, 9.805, 7.664], [4.09, 7.516, 8.744], [7.354, 10.024, 5.581], [7.076, 0.576, 15.331], [0.426, 2.792, 11.31], [0.537, 2.51, 9.725], [10.402, 6.494, 5.847], [4.285, 8.828, 24.177], [9.542, 8.823, 24.189], [5.432, 0.075, 24.611], [2.815, 8.998, 20.387], [1.93, 3.575, 21.015], [0.505, 1.823, 22.792], [5.638, 8.823, 14.425], [5.757, 5.326, 22.792], [5.428, 3.577, 24.606], [5.084, 3.36, 13.308], [4.281, 5.324, 24.176], [8.288, 1.823, 22.606], [5.92, 7.037, 19.294], [1.623, 0.075, 23.074], [4.124, 3.028, 19.46], [2.386, 8.535, 16.017], [9.582, 3.618, 20.644], [5.93, 3.684, 19.101], [0.508, 8.824, 22.794], [8.283, 5.326, 22.605], [4.131, 0.328, 20.182], [7.041, 6.994, 20.977], [4.195, 9.286, 16.597], [1.618, 7.073, 23.07], [5.89, -0.226, 19.501], [2.737, 1.84, 20.326], [7.385, 8.619, 19.046], [2.992, 0.079, 24.549], [0.439, 0.138, 18.455], [0.185, 7.069, 24.604], [2.829, 5.234, 20.369], [5.427, 7.075, 24.607], [4.7, 5.485, 19.662], [1.718, 0.107, 20.998], [8.246, 0.075, 24.567], [8.184, 6.736, 17.208], [4.282, 1.824, 24.178], [1.622, 1.646, 18.691], [3.031, 5.321, 22.587], [9.644, 7.116, 20.628], [1.619, 3.573, 23.071], [3.036, 8.835, 22.589], [6.512, 3.078, 17.192], [5.763, 8.828, 22.797], [8.553, 1.98, 20.406], [8.637, 5.637, 15.724], [2.988, 3.576, 24.545], [9.54, 1.82, 24.188], [0.503, 5.322, 22.788], [8.009, 8.432, 15.945], [8.242, 7.075, 24.562], [6.873, 3.575, 23.088], [0.185, 3.572, 24.606], [7.041, 3.67, 20.816], [3.035, 1.822, 22.588], [6.767, 1.698, 19.254], [2.989, 7.077, 24.539], [1.724, 5.053, 18.734], [8.649, 8.783, 20.599], [6.324, 0.079, 17.522], [9.537, 5.321, 24.188], [1.052, 10.089, 16.485], [8.242, 3.574, 24.562], [8.292, 8.832, 22.606], [8.662, 5.359, 20.414], [0.189, 0.072, 24.609], [2.202, 7.074, 20.87], [6.877, 0.076, 23.091], [9.019, 2.191, 18.384], [5.762, 1.825, 22.798], [6.872, 7.076, 23.089], [7.438, 4.015, 14.305], [3.183, 7.935, 14.319], [7.131, -0.078, 21.02], [9.395, -0.157, 14.321], [0.653, 5.822, 17.431], [1.895, 4.622, 12.326], [9.585, 0.051, 20.073], [2.751, 2.55, 15.91], [6.042, 9.099, 16.162], [7.166, 5.455, 18.736], [0.698, 7.763, 12.003], [5.441, 5.965, 14.091], [7.652, 1.579, 17.224], [1.663, 9.1, 18.809], [6.1, 7.394, 17.191], [6.051, 1.803, 11.412], [4.658, 8.507, 19.633], [2.171, 6.826, 16.864], [9.82, 4.826, 13.003], [9.321, 4.117, 14.758], [9.533, 5.596, 18.468], [9.84, 9.197, 15.802], [9.21, -0.004, 17.22], [0.358, 4.564, 16.067], [4.627, 7.591, 13.184]]}, "run_times": ["melt and quench of 2 cells with the learned potential PET-MAD, 64 runs (168 atoms): 2,110 to 6,771 s each on 4 vCPUs (AMD EPYC, Intel Xeon).", "r²SCAN relaxation, 128 runs (168 atoms): 144 to 1,174 s each on 16 vCPUs (AMD EPYC, Intel Xeon).", "HSE06 single point, 4 runs (168 atoms): 467 to 1,101 s each on 16 vCPUs (AMD EPYC)."]}